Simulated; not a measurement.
{"formula": "MnZn8", "space_group": "I4/mmm", "property": "altermagnetism and spin splitting", "method": {"name": "r²SCAN", "program": "dft", "known_error": "Its classing of a given order agreed with a second analysis for all 137 antiferromagnets in our tests, so it is as sure as the calculated order and structure."}, "notes": ["These values belong to the calculated collinear order, which may well not be the real one, and another order would have others.", "In the calculated order, spins are opposed in half of the Mn–Mn pairs at 3.85 Å. The real crystal's pattern can be another.", "The remaining notes are on the crystal's structure and ground state.", "r²SCAN can give a metal moments that are too large, or that the real one lacks, and can choose the wrong order."], "caution": "The crystal's structure or ground state is in some doubt; see the notes after the results.", "values": {"is_altermagnet": false, "largest_spin_moment_within_a_sphere_μB": 3.65}, "structure": {"cell": {"a": 8.109, "c": 3.85}, "sites": [["Mn", "2a", 0, 0, 0], ["Zn", "8h", 0.3327, 0.3327, 0], ["Zn", "8i", 0.3345, 0, 0]], "relaxed_in": "r²SCAN", "starting_structure": "a calculated one from the Alexandria database"}, "ground_state": {"method": "r²SCAN", "program": "dft", "energy_above_hull_meV_per_atom": 24, "magnetic_order": "antiferromagnetic"}, "notes_on_the_results": {"notes": ["It isn't an altermagnet, since a translation takes one spin's atoms to the other's, which makes the two spins' bands the same at every k-point. None of the orders that were searched is one.", "The remaining notes are on the crystal's structure and ground state.", "A non-collinear magnetic order, of which none was calculated, is likely to be lower.", "In its magnetic order, a distortion strains the crystal by up to 0.7% and shifts atoms by up to 0.01 Å, which is averaged out in the structure that is given."]}}